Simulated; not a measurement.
{"material": "amorphous Si₈₆Ge₁₄ oxide", "family": "silicate glasses and oxynitrides", "design": {"base": "Si", "second": "Ge", "second_percent": 14, "third": null, "third_percent": 0, "fourth": null, "fourth_percent": 0, "nitrogen": 0}, "nominal_atomic_percent": {"Ge": 4.67, "O": 66.67, "Si": 28.67}, "method": "The learned potential PET-MAD-S 1.6 cooled 6 melts of about 100 atoms (starting temperature 4200 to 4500 K) at 92 to 99 K/ps, with its pressure corrected to DFT's, to 45% of their starting temperature, and then to 300 K in a few ps. r²SCAN+rVV10 then relaxed each glass's atoms and volume at 0 K. Springs kept the hot anions from pairing. So fast a quench leaves more disorder than a real glass has, and the composition may really crystallise or unmix. VASP then calculated the cells in r²SCAN+rVV10 at one k-point, without spin. A cell counts as relaxed if no force is over 0.15 eV/Å. A learned potential proposes how the ions follow a strain or a field, and directions in which it slides are pinned. That can leave one cell's modulus a fifth too high. The moduli are Voigt's averages, an upper bound. Neighbours are counted within 1.32 times the cation's usual distance to its three nearest anions, and their means are over the cations. The mean bond length averages each kind of bond's median. The formation energy is from the elements' crystals and molecules, whose runs had their own cutoff and k-meshes, with no correction. The electrons' responses are plain r²SCAN's. The spectrum is of independent electrons on a finer mesh, with the empty bands raised by HSE06's shift. Tauc's line is fitted where α is 30,000 to 100,000 per cm, and no gap is given where it ends well below the cells' lowest transitions. The index is at 633 nm, from ε∞ in a finite field, with that spectrum's dispersion.", "check_against_measurements": {"summary": "Against measurements on dense films and bulk glasses of oxides and oxynitrides, this method's mean error, and its root-mean-square error in a change, were: density 1% low and 5% (45 cases); Young's modulus 18% low and 21% (29 cases); index 1% high and 3% (34 cases); dielectric constant κ 3% low and 37% (76 cases); Tauc gap 13% low and 23% (31 cases, and 1 with no value). Over amorphous materials of all sorts, they were 1% high and 2% for 50 bond lengths, and 1% high and 13% for 53 coordination numbers. No formation energy or thermal conductivity was compared.", "properties": {"density": {"bar": "met", "least_change_taken_as_resolved": "12%"}, "Young's modulus": {"bar": "missed, with an error in a change of 21% (23% among films), against a bar of 11% and 64% for predicting no change", "least_change_taken_as_resolved": "26%"}, "refractive index": {"bar": "missed, with an error in a change of 4.1% among films, against a bar of 3.5% and 19% for predicting no change", "least_change_taken_as_resolved": "7%"}, "dielectric constant κ": {"bar": "missed, with an error in a change of 37% (45% among films), against a bar of 15% and 90% for predicting no change", "least_change_taken_as_resolved": "45%"}, "Tauc gap": {"bar": "missed, with an error in a change of 23%, against a bar of 9% and 39% for predicting no change", "least_change_taken_as_resolved": "26%"}, "mean bond length": {"bar": "missed, with an error in a change of 2.7% among films, against a bar of 2% and 22% for predicting no change", "least_change_taken_as_resolved": "4%"}, "mean coordination number": {"bar": "missed, with an error in a change of 13% (15% among films), against a bar of 10% and 69% for predicting no change", "least_change_taken_as_resolved": "17%"}}}, "density_g_per_cm3": {"mean": 2.507, "standard_error": 0.036, "cells": 6}, "youngs_modulus_gpa": {"mean": 66.405, "standard_error": 2.191, "cells": 6}, "refractive_index": {"mean": 1.49, "standard_error": 0.007, "cells": 4}, "static_dielectric_constant": {"mean": 4.062, "standard_error": 0.07, "cells": 4}, "tauc_gap_ev": {"mean": 6.314, "standard_error": 0.247, "cells": 4}, "mean_coordination": {"mean": 4.01, "standard_error": 0.006, "cells": 6}, "mean_bond_length_angstrom": {"mean": 1.639, "standard_error": 0.001, "cells": 6}, "formation_energy_ev_per_atom": {"mean": -2.792, "standard_error": 0.009, "cells": 6}, "reuss_lower_bound_on_youngs_modulus_gpa": 59.494, "neighbours": {"Ge": {"O": {"number": 4.071, "median_distance_angstrom": 1.75}}, "O": {"Ge": {"number": 0.285, "median_distance_angstrom": 1.75}, "Si": {"number": 1.72, "median_distance_angstrom": 1.621}}, "Si": {"O": {"number": 4.0, "median_distance_angstrom": 1.621}}}, "spectrum": {"note": "Near and below the gap it includes the defect states that so fast a quench leaves.", "photon_energy_ev": [5.3, 5.8, 6.3, 6.8, 7.3, 7.8, 8.3, 8.8, 9.3], "epsilon_2": [0.0, 0.0, 0.001, 0.035, 0.13, 0.256, 0.423, 0.499, 0.446]}, "notes_on_the_results": {"remarks": ["HSE06's highest filled and lowest empty levels at Γ, which may be a defect's, lie 6.18, 6.52, 6.37, 6.41 eV apart in the cells. It puts the six levels on each side of the gap 1.33 eV further apart, on average, than r²SCAN does.", "Tauc's line is fitted to the cells' mean r²SCAN spectrum of independent electrons, raised by that much, where α is 30,000 to 100,000 cm⁻¹. α first reaches 10,000 cm⁻¹ at 6.90 eV and 100,000 cm⁻¹ at 8.30 eV.", "The cells' own indices are 1.479, 1.481, 1.492, 1.508, and those cells' mean density is 2.464 g/cm³."]}, "run_times": ["melt and quench on the learned potential PET-MAD-S 1.6 (with VASP's single points, to correct its pressure), 6 runs (99 to 102 atoms): 6,043 to 8,438 s each on 4 vCPUs (AMD EPYC).", "r²SCAN+rVV10 relaxation in VASP, 6 runs (99 to 102 atoms): 420 to 2,054 s each on 16 vCPUs (AMD EPYC, Intel Xeon).", "r²SCAN response to a field in VASP, 4 runs (99 to 102 atoms): 1,317 to 1,893 s each on 16 vCPUs (AMD EPYC).", "r²SCAN+rVV10 force constants in VASP, 4 runs (99 to 102 atoms): 794 to 1,789 s each on 16 vCPUs (AMD EPYC, Intel Xeon).", "r²SCAN+rVV10 elastic constants in VASP, 6 runs (99 to 102 atoms): 1,362 to 2,485 s each on 16 vCPUs (AMD EPYC).", "HSE06 levels in VASP, 4 runs (99 to 102 atoms): 157 to 307 s each on 16 vCPUs (AMD EPYC).", "r²SCAN optical spectrum in VASP, 4 runs (99 to 102 atoms): 490 to 1,256 s each on 16 vCPUs (AMD EPYC).", "r²SCAN response to a field in VASP (again, by damped steps, as the Born charges had missed their sum rule) (99 atoms): 1,747 s on 16 vCPUs (AMD EPYC)."]}